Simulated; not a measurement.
{"formula": "SrMg3Au2", "space_group": "P6/mmm", "property": "Mössbauer parameters", "of": {"nucleus": "197Au"}, "method": {"name": "r²SCAN", "program": "dft", "known_error": "Those of linear gold(I) were 11 to 38% too small, and those of square-planar gold(III) up to 1.9 mm/s off, most of all where the measured one is near zero."}, "notes": ["Spin–orbit coupling is left out, which can move the gradients at and beside Au. In our tests it moved some heavy elements' by next to nothing, and Bi's in Bi₂Se₃ by over half.", "The line was fitted to shifts from −1.47 to +2.45 mm/s, so one outside that range may be further off."], "structure": {"cell": {"a": 10.429, "c": 4.427}, "sites": [["Sr", "1a", 0, 0, 0], ["Sr", "2d", "1/3", "2/3", 0.5], ["Mg", "3f", 0.5, 0, 0], ["Mg", "6k", 0.2956, 0, 0.5], ["Au", "6l", 0.1908, 0.3816, 0]], "relaxed_in": "r²SCAN", "starting_structure": "a calculated one from the Alexandria database"}, "values": {"sites": {"Au": {"isomer_shift_mm_per_s": null, "quadrupole_splitting_mm_per_s": 1.33, "Vzz_1e21_V_per_m2": 12.6, "asymmetry": 0.04, "Vzz_axis": "at right angles to c"}}}, "ground_state": {"method": "r²SCAN", "program": "dft", "energy_above_hull_meV_per_atom": 17, "magnetic_order": "none"}, "notes_on_the_results": {"notes": ["The parameters are for atoms at rest. Velocities are for the γ ray of 77.3 keV. The splitting has the sign of eQVzz, for the ground level's tabulated quadrupole moment Q of +547 mb (Stone, IAEA, INDC(NDS)-0833, 2021).", "At Au the isomer shift comes out as +5.93 mm/s.", "At Au, a coarser mesh of k-points changes the quadrupole splitting by 0.13 mm/s.", "By Löwdin's projections in the DFT code, Au's d orbitals hold 9.80 electrons, and dxy + dx²−y² − (dxz + dyz)/2 − dz² is 0.00, with z along the axis of Vzz. These counts move charge from anions to cations, so they compare only between sites with like neighbours, and to about 0.03 electron. A positive imbalance makes Vzz more positive, but uneven p orbitals, which aren't counted, often outweigh it.", "The isomer shift is against a source in Pt, from the density at the nucleus by a straight line that is fitted to the measured shifts of 12 sites. It misses those by nearly a fifth of their range, so the shift isn't given as a value."]}, "run_times": {"this_property": ["r²SCAN single point with electric field gradients (18 atoms, 540 k-points): 2.0 min on 4 vCPUs (Intel Xeon).", "r²SCAN single point with electric field gradients on a coarser k-mesh as a check (18 atoms, 275 k-points): 49 s on 4 vCPUs (Intel Xeon).", "r²SCAN single point (18 atoms, 300 k-points): 19 s on 16 vCPUs (AMD EPYC).", "Together these used 16 vCPU-minutes."]}}